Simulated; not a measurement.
{"formula": "V4SiSe4S4", "space_group": "F-43m", "property": "effective masses", "method": {"name": "r²SCAN without spin–orbit coupling or phonons, as the bare bands' conductivity masses, averaged over each edge's carriers at 300 K", "program": "The DFT code and BoltzTraP2 26.3.1", "known_error": "We have no test on magnets or on bands as narrow as its holes', whose masses depend strongly on the functional, and whose real carriers often hop as small polarons."}, "notes": ["The distance to the next band is the least at one k-point, among the states within 0.1 eV of the edge.", "The masses are averaged over magnetic domains.", "The moments are held in their order, which a real crystal may have lost at 300 K. Another order, even of nearly the same energy, can halve or double a heavy mass.", "The remaining notes are on the crystal's structure and ground state.", "r²SCAN can choose the wrong magnetic order, or give one to a crystal that really has none."], "caution": "Some of these results are doubtful; see the notes after them.", "structure": {"cell": {"a": 10.074}, "sites": [["V", "16e", 0.3971, 0.3971, 0.3971], ["Si", "4a", 0, 0, 0], ["Se", "16e", 0.1323, 0.1323, 0.1323], ["S", "16e", 0.6234, 0.6234, 0.6234]], "relaxed_in": "r²SCAN", "starting_structure": "a calculated one, made by putting other elements into a structure from the Materials Project or the Crystallography Open Database and relaxing it with the learned potential PET-OMat"}, "values": {"electron_mass_mₑ": 1.2, "electron_density_of_states_mass_mₑ": 1.0, "effective_density_of_conduction_states_at_300_K_per_cm3": 2.6e+19, "distance_to_the_next_conduction_band_of_its_spin_eV": 0.35, "hole_mass_mₑ": 6.1, "hole_density_of_states_mass_mₑ": 9.3, "effective_density_of_valence_states_at_300_K_per_cm3": 7.1e+20, "distance_to_the_next_valence_band_of_its_spin_eV": 0.0}, "ground_state": {"method": "r²SCAN", "program": "dft", "energy_above_hull_meV_per_atom": 25, "magnetic_order": "antiferromagnetic", "kind_of_order_is_decided_in_this_method": false}, "notes_on_the_results": {"notes": ["The gap of these bands, 0.28 eV, is well under HSE06's, 1.42, but HSE06 can overstate the gaps of such compounds, so either may be the nearer.", "The real crystal may be a metal, without these band edges.", "The magnetic cell is twice as large as the crystal's primitive cell. That folds the bands, so the next band can be the same one, brought from another wavevector.", "The remaining notes are on the crystal's structure and ground state.", "The magnetic order is undecided, since the states that were compared may fill their orbitals differently.", "In its magnetic order, a distortion strains the crystal by up to 0.9% and shifts atoms by up to 0.02 Å, which is averaged out in the structure that is given.", "Calculated moments can open a gap as narrow as this crystal's in one that is really a metal, as r²SCAN's do in TaSe₂, though a real gap may also be wider."]}, "run_times": {"this_property": ["r²SCAN single point with band energies, 6 runs (26 atoms, 72 k-points, spin-polarised): from 20 s (bands at 1 k-point) to 4.8 min (bands at 320 k-points) on 16 vCPUs (AMD EPYC), summing to 14 min.", "BoltzTraP2, band interpolation and Boltzmann transport (26 atoms, 18 bands, 212 irreducible k-points): 5 s on 4 vCPUs (AMD EPYC).", "Together these used 3.7 vCPU-hours."]}}